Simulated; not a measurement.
{"formula": "LiCrP2O7", "space_group": "P2_1", "property": "Bader charges", "method": {"name": "r²SCAN+U (U = 1 eV on Cr), with Bader's analysis of the density", "program": "our DFT code", "known_error": "In our tests on over 100 crystals, our DFT code's and VASP's mean charges of an element differed by 0.01 e in the median, and by about 0.3 e at most, in perchlorates, where our DFT code's match a calculation with all the electrons."}, "notes": ["Sites are numbered by element in the order of the structure's list, and are given only where an element's atoms differ by 0.05 e or more.", "A Bader charge is not an oxidation state: in a salt it's usually smaller, and in an alloy it also counts how the atoms share the space.", "Our own script averages the atoms' charges, and gives any maximum of the density on a bond between two like atoms of a non-metal or metalloid to those atoms.", "The remaining notes are on the crystal's structure and ground state.", "In our tests on oxides, the gap in r²SCAN with a U missed measured ones by 0.5 eV on average, and was about as often too wide as too narrow.", "r²SCAN+U can choose the wrong magnetic order, or give one to a crystal that really has none."], "caution": "The crystal's structure or ground state is in some doubt; see the notes after the results.", "structure": {"cell": {"a": 4.791, "b": 8.01, "c": 6.94, "beta": 108.9}, "sites": [["Li", "2a", 0.1782, 0, 0.1754], ["Cr", "2a", 0.2161, 0.3645, 0.2287], ["P", "2a", 0.2082, 0.0812, 0.5852], ["P", "2a", 0.4021, 0.6847, 0.0219], ["O", "2a", 0.0629, 0.5431, 0.3573], ["O", "2a", 0.1313, 0.1712, 0.3819], ["O", "2a", 0.1854, 0.8291, 0.9776], ["O", "2a", 0.2492, 0.5165, 0.0111], ["O", "2a", 0.3944, 0.9273, 0.5864], ["O", "2a", 0.3952, 0.183, 0.1067], ["O", "2a", 0.4022, 0.2159, 0.7463]], "relaxed_in": "r²SCAN+U (U = 1 eV on Cr)", "starting_structure": "a measured one from the Crystallography Open Database"}, "values": {"mean_charges_e": {"Li": 0.92, "Cr": 2.01, "P": 3.89, "O": -1.53}, "charges_of_unlike_sites_e": {"O1": -1.49, "O2": -1.53, "O3": -1.53, "O4": -1.52, "O5": -1.5, "O6": -1.53, "O7": -1.61}, "mean_basin_volumes_Å3": {"Li": 3.5, "Cr": 7.7, "P": 2.8, "O": 15.5}}, "ground_state": {"method": "r²SCAN+U", "program": "our DFT code", "energy_above_hull_meV_per_atom": 0, "magnetic_order": "ferromagnetic", "kind_of_order_is_decided_in_this_method": false}, "notes_on_the_results": {"notes": ["The remaining notes are on the crystal's structure and ground state.", "The magnetic order is undecided, since the lowest states are too close to rank with confidence.", "The gap depends on the order: in r²SCAN+U and on the same k-points, another state, with opposed spins and no net moment, has a gap that is 0.31 eV wider."]}, "run_times": {"this_property": ["Our DFT code, r²SCAN+U single point with Bader charges (22 atoms, 144 k-points, spin-polarised): 56 s on 16 vCPUs (AMD EPYC)."]}}